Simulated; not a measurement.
{"formula": "PuOF", "space_group": "P4/nmm", "property": "electronic permittivity and Born charges", "method": {"name": "HSE06 perturbation theory, with the ions held, on the structure from r²SCAN, in its magnetic order and averaged over that order's domains", "program": "dft", "known_error": "In our tests of HSE06 on 15 magnetic insulators, beside four in which it gave no value or didn't finish, the electronic permittivity was typically 6% from the measured one, and no crystal's mean error was much over 10%, except in two compounds of Eu, whose values were 20 and 51% too high."}, "notes": ["The indices and the reflectance, at normal incidence, hold well below the gap and above the vibrations, and the polarisability is by Clausius and Mossotti's relation. A single permittivity is a mean over directions, and the single index and the reflectance follow from the mean electronic permittivity. The principal indices are listed lowest first, and the birefringence is their spread.", "Tensors have x along a and y in the plane of a and b, and a Born tensor is that of the atom at its site's listed position, with a row for each direction of the field.", "The structure's stability wasn't tested in HSE06.", "The values leave out spin–orbit coupling.", "The remaining notes are on the crystal's structure and ground state.", "A partly filled 5f shell has several states in r²SCAN, and a calculation can end in one that is up to 0.1 eV per atom above the lowest, with another gap and another ranking of the magnetic orders.", "r²SCAN puts the filled 5f levels of plutonium too high and the empty ones too low, so the real gap may be much wider than r²SCAN's, as it was by 1.5 to 2 eV in our tests of three dioxides.", "r²SCAN can choose the wrong magnetic order, or give one to a crystal that really has none."], "caution": "Some of these results are doubtful; see the notes after them.", "structure": {"origin_choice": 2, "cell": {"a": 3.975, "c": 5.724}, "sites": [["Pu", "2c", 0.25, 0.25, 0.2158], ["O", "2a", 0.75, 0.25, 0], ["F", "2b", 0.75, 0.25, 0.5]], "relaxed_in": "r²SCAN", "starting_structure": "a calculated one from the Materials Project"}, "values": {"electronic_permittivity": 3.73, "refractive_index": 1.93, "principal_refractive_indices": [1.854, 1.97, 1.97], "birefringence": 0.116, "reflectance_below_the_gap": 0.101, "electronic_polarisability_Å3_per_formula_unit": 5.15, "electronic_permittivity_tensor": [[3.88, 0, 0], [0, 3.88, 0], [0, 0, 3.44]], "born_charges_e": [{"site": "Pu", "mean": 3.91, "tensor": [[4.1, 0, 0], [0, 4.1, 0], [0, 0, 3.54]]}, {"site": "O", "mean": -2.51, "tensor": [[-2.9, 0, 0], [0, -2.9, 0], [0, 0, -1.72]]}, {"site": "F", "mean": -1.41, "tensor": [[-1.2, 0, 0], [0, -1.2, 0], [0, 0, -1.82]]}]}, "ground_state": {"method": "r²SCAN", "program": "dft", "energy_above_hull_meV_per_atom": 0, "magnetic_order": "antiferromagnetic"}, "notes_on_the_results": {"notes": ["Where the gap without exact exchange is narrow or closed, as it is here, HSE06's electronic permittivity can be far off.", "The remaining notes are on the crystal's structure and ground state.", "The ground state's moments on plutonium are the spins alone, without the orbital moments that spin–orbit coupling brings. The real moments on plutonium, and their order, may be quite different, or they may vanish.", "A distortion to a lower symmetry strains the crystal by up to 1.7% and shifts atoms by up to 0.05 Å, which is averaged out in the structure that is given."]}, "run_times": {"this_property": ["HSE06 single point (6 atoms, 90 k-points, spin-polarised): 3.5 min on 16 vCPUs (AMD EPYC).", "HSE06 DFPT permittivity and Born charges with their ground state, with its SCF unconverged (6 atoms, 90 k-points, spin-polarised): 34 s on 16 vCPUs (AMD EPYC).", "HSE06 DFPT permittivity and Born charges with their ground state (6 atoms, 90 k-points, spin-polarised): 18 min on 16 vCPUs (AMD EPYC).", "Together these used 5.8 vCPU-hours."]}}